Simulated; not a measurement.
{"material": "amorphous Al₂Sn₂O₇ on GaN", "family": "amorphous insulators on GaN and silicon carbide", "design": {"channel": "GaN", "host": "Al", "guest": "Sn", "share": 0.5, "nitrogen": 0}, "what": "one cell of amorphous Al₂Sn₂O₇", "formula": "Al22Sn22O77", "method": "Quenched from the melt with the learned potential PET-MAD, which also gave the vibrations, and relaxed with its cell in r²SCAN (our DFT code). The gap with vibrations is from one snapshot, so its difference from the gap at rest is noisy. A gap is at Γ. It passes over one filled level for every 20 anions, and up to as many empty ones that are spread over fewer than ten atoms. The optical permittivity is from r²SCAN in VASP.", "check_against_measurements": {"summary": "Barriers for holes were compared with 18 photoemission values from three groups, mostly of simple oxides on GaN. A change of insulator within one group's values was 0.63 eV off, against 1.03 eV for predicting no change, but among the metal oxides alone it was hardly better than predicting no change. Barriers for electrons failed the same check (1.6 eV off, no better than no change), and oxynitrides, the interface's own dipole and the other properties are unchecked.", "properties": {"barrier for holes": {"bar": "missed, with an error in a change of 0.63 eV, where 0.5 was allowed and predicting no change gives 1.03", "least_change_taken_as_resolved": "0.65 eV"}}, "failed": {"barrier for electrons": "an error in a change of 1.63 eV, against a bar of 0.50 and 1.60 for predicting no change"}}, "known_limit": "Against 12 measured cases on GaN and SiC, ten of this method's conduction edges were within about 0.8 eV, as often high as low. MgO's was about 3 eV too low, and that of an oxide of Al and Ti 1.5 eV too high. So a change in the barrier for electrons between insulators was no better than predicting none.", "caveats": ["By our own rule, a cell is partly crystallised if its cations' strongest Bragg peak is over half a perfect crystal's. Glassy ones have 0.15 to 0.4 of it, and some lie between.", "The hybrid's gaps of these glasses can miss those of real films by about 2 eV either way. Silica's is 9.9 eV against a measured 8.9 (Afanas'ev and Stesmans, 2000), and MgO's barriers on GaN are 2.3 eV for holes and 0.1 for electrons, against a measured 1.2 and 2.8 (Supardan and colleagues, 2019)."], "quench_ps": 14.4, "partly_crystallised": false, "density_g_cm3": 4.901, "optical_permittivity_zz": 3.436, "gap_ev": {"r2scan": 2.445, "hse06": 3.529, "dielectric_dependent_pbe0": 4.676, "dielectric_dependent_pbe0_with_vibrations": 4.549}, "cations": {"Al": {"anions_around": 4.727, "median_bond_angstrom": 1.823}, "Sn": {"anions_around": 5.682, "median_bond_angstrom": 2.058}}, "largest_force_left_ev_angstrom": 0.021, "structure_from_learned_potential": {"lattice_angstrom": [[11.488, 0.0, 0.0], [0.0, 11.488, 0.0], [0.0, 0.0, 11.488]], "sites_fractional": [["O", 0.3776, 0.3135, 0.5376], ["O", 0.6446, 0.0681, 0.087], ["O", 0.1562, 0.8761, 0.5936], ["Sn", 0.1806, 0.4386, 0.0907], ["Sn", 0.0276, 0.9798, 0.522], ["Sn", 0.3542, 0.1468, 0.4719], ["Al", 0.6058, 0.8401, 0.7204], ["O", 0.2046, 0.6694, 0.7476], ["O", 0.4605, 0.2253, 0.1046], ["O", 0.5784, 0.5576, 0.995], ["Sn", 0.8994, 0.2042, 0.6136], ["Al", 0.4042, 0.7804, 0.8778], ["O", 0.8641, 0.0314, 0.8894], ["Sn", 0.3614, 0.5866, 0.3164], ["O", 0.888, 0.6845, 0.1127], ["O", 0.9423, 0.8134, 0.5359], ["Al", 0.0678, 0.2371, 0.3506], ["O", 0.3639, 0.4113, 0.058], ["Al", 0.8962, 0.4741, 0.7244], ["O", 0.6336, 0.9457, 0.8673], ["O", 0.6628, 0.998, 0.3564], ["Al", 0.5777, 0.6216, 0.1342], ["Al", 0.7685, 0.7526, 0.1832], ["O", 0.251, 0.5336, 0.459], ["Al", 0.929, 0.7547, 0.3926], ["O", 0.5443, 0.7342, 0.8134], ["Al", 0.6306, 0.2001, 0.6062], ["O", 0.1752, 0.4483, 0.6621], ["O", 0.5133, 0.5841, 0.4181], ["O", 0.5445, 0.4792, 0.2134], ["O", 0.6509, 0.7604, 0.079], ["O", 0.4069, 0.5283, 0.6429], ["Al", 0.4341, 0.5067, 0.9554], ["O", 0.5956, 0.2511, 0.2786], ["O", 0.022, 0.2376, 0.7662], ["O", 0.9584, 0.0397, 0.6777], ["O", 0.2076, 0.5728, 0.2039], ["Al", 0.208, 0.6487, 0.9065], ["O", 0.1991, 0.4964, 0.9225], ["O", 0.7475, 0.1407, 0.7009], ["O", 0.3215, 0.7614, 0.3252], ["O", 0.1302, 0.0071, 0.8481], ["Al", 0.281, 0.3838, 0.4407], ["Sn", 0.0948, 0.9481, 0.2497], ["Sn", 0.591, 0.9143, 0.0344], ["Sn", 0.0428, 0.6389, 0.1927], ["O", 0.9863, 0.4756, 0.8446], ["Sn", 0.3402, 0.2288, 0.9784], ["O", 0.4357, 0.6732, 0.1723], ["O", 0.9409, 0.3302, 0.3642], ["O", 0.3845, 0.1489, 0.3044], ["O", 0.4029, 0.9587, 0.4504], ["Sn", 0.1712, 0.8467, 0.7597], ["O", 0.2929, 0.0867, 0.6219], ["Sn", 0.2831, 0.8415, 0.4733], ["Al", 0.2598, 0.5762, 0.6224], ["Sn", 0.53, 0.0972, 0.2236], ["O", 0.2438, 0.8909, 0.1578], ["O", 0.3148, 0.302, 0.8128], ["O", 0.7993, 0.8019, 0.3298], ["O", 0.3655, 0.0695, 0.9065], ["O", 0.7497, 0.4533, 0.767], ["O", 0.0554, 0.7789, 0.2951], ["Sn", 0.9387, 0.6023, 0.9625], ["Al", 0.7123, 0.4653, 0.6053], ["O", 0.8923, 0.596, 0.6336], ["O", 0.6875, 0.634, 0.2417], ["O", 0.3453, 0.71, 0.5642], ["O", 0.0379, 0.95, 0.0828], ["O", 0.9459, 0.9587, 0.364], ["O", 0.4302, 0.8535, 0.0109], ["Sn", 0.4468, 0.3628, 0.6919], ["O", 0.7433, 0.5058, 0.4588], ["O", 0.0657, 0.1221, 0.2423], ["O", 0.4955, 0.9264, 0.2026], ["Sn", 0.8861, 0.7515, 0.696], ["Al", 0.8025, 0.9611, 0.3003], ["O", 0.3605, 0.8803, 0.7577], ["O", 0.0078, 0.7995, 0.8014], ["Al", 0.6427, 0.5206, 0.3337], ["O", 0.6075, 0.3535, 0.6025], ["O", 0.0091, 0.1518, 0.4851], ["O", 0.8758, 0.3748, 0.6095], ["O", 0.2368, 0.8116, 0.9199], ["O", 0.8064, 0.9103, 0.1491], ["Al", 0.8707, 0.4691, 0.3726], ["Al", 0.4978, 0.6411, 0.5657], ["O", 0.0051, 0.4914, 0.096], ["Sn", 0.8773, 0.0451, 0.068], ["Al", 0.0023, 0.0977, 0.8377], ["Al", 0.1041, 0.1977, 0.1072], ["Al", 0.7516, 0.0097, 0.7864], ["O", 0.9889, 0.1629, 0.0056], ["O", 0.1284, 0.3174, 0.2033], ["O", 0.3584, 0.4055, 0.3052], ["Sn", 0.6402, 0.5761, 0.8281], ["Al", 0.3825, 0.8217, 0.1802], ["O", 0.0894, 0.6782, 0.0078], ["O", 0.6266, 0.5918, 0.6487], ["Sn", 0.2104, 0.9654, 0.0017], ["O", 0.3634, 0.6383, 0.9252], ["O", 0.5127, 0.1988, 0.7262], ["O", 0.5357, 0.1283, 0.5053], ["O", 0.5066, 0.4458, 0.8343], ["O", 0.7617, 0.4166, 0.2717], ["Al", 0.4692, 0.3459, 0.2084], ["Sn", 0.7678, 0.2511, 0.3248], ["O", 0.7594, 0.1994, 0.4921], ["O", 0.8069, 0.6619, 0.8595], ["O", 0.201, 0.256, 0.4239], ["Sn", 0.5681, 0.952, 0.4924], ["O", 0.5627, 0.9809, 0.6699], ["O", 0.1642, 0.2921, 0.981], ["Sn", 0.1424, 0.3689, 0.8099], ["Sn", 0.4132, 0.0536, 0.74], ["O", 0.2354, 0.1173, 0.0797], ["O", 0.9483, 0.5995, 0.349], ["O", 0.7599, 0.8699, 0.7057], ["O", 0.826, 0.114, 0.2331], ["O", 0.1731, 0.9671, 0.4048], ["O", 0.5722, 0.7904, 0.5676]]}, "structure_after_r2scan": {"lattice_angstrom": [[11.402, 0.158, 0.339], [0.158, 11.572, 0.155], [0.339, 0.155, 11.408]], "sites_fractional": [["O", 0.3775, 0.3243, 0.542], ["O", 0.6644, 0.06, 0.0723], ["O", 0.1604, 0.8953, 0.6011], ["Sn", 0.1782, 0.4368, 0.0928], ["Sn", 0.0199, 0.9709, 0.5202], ["Sn", 0.3584, 0.1629, 0.4749], ["Al", 0.6155, 0.8445, 0.7196], ["O", 0.1963, 0.676, 0.748], ["O", 0.473, 0.2259, 0.0991], ["O", 0.5774, 0.5573, 0.9937], ["Sn", 0.8966, 0.1992, 0.6123], ["Al", 0.4012, 0.7807, 0.8764], ["O", 0.8727, 0.039, 0.8897], ["Sn", 0.3623, 0.588, 0.3169], ["O", 0.8804, 0.6784, 0.1132], ["O", 0.9623, 0.7972, 0.5311], ["Al", 0.0752, 0.2354, 0.3553], ["O", 0.3579, 0.4064, 0.0555], ["Al", 0.899, 0.4642, 0.7226], ["O", 0.6566, 0.9373, 0.8561], ["O", 0.6504, 0.9911, 0.3457], ["Al", 0.5797, 0.6185, 0.1328], ["Al", 0.7628, 0.7522, 0.1893], ["O", 0.2461, 0.5472, 0.4649], ["Al", 0.9275, 0.7426, 0.3938], ["O", 0.5473, 0.7376, 0.8117], ["Al", 0.6296, 0.1952, 0.6087], ["O", 0.1776, 0.4508, 0.6615], ["O", 0.5112, 0.5832, 0.4195], ["O", 0.5426, 0.4717, 0.2179], ["O", 0.6516, 0.7617, 0.0809], ["O", 0.4051, 0.534, 0.6479], ["Al", 0.4342, 0.5066, 0.9592], ["O", 0.6105, 0.2465, 0.2688], ["O", 0.0242, 0.2371, 0.7669], ["O", 0.9326, 0.027, 0.6694], ["O", 0.2041, 0.5741, 0.1969], ["Al", 0.2057, 0.6476, 0.9038], ["O", 0.1947, 0.4968, 0.9202], ["O", 0.7439, 0.1407, 0.7044], ["O", 0.3266, 0.765, 0.3252], ["O", 0.1329, 0.0175, 0.8526], ["Al", 0.2703, 0.3952, 0.4575], ["Sn", 0.0851, 0.9475, 0.2465], ["Sn", 0.5945, 0.9122, 0.0207], ["Sn", 0.0398, 0.642, 0.1833], ["O", 0.9802, 0.4655, 0.8473], ["Sn", 0.3446, 0.2307, 0.9842], ["O", 0.4351, 0.6731, 0.1676], ["O", 0.9416, 0.3245, 0.3654], ["O", 0.4033, 0.1801, 0.3047], ["O", 0.3966, 0.9707, 0.4437], ["Sn", 0.1657, 0.8558, 0.7671], ["O", 0.2918, 0.0985, 0.6257], ["Sn", 0.2828, 0.8474, 0.4718], ["Al", 0.2587, 0.5849, 0.6252], ["Sn", 0.5447, 0.0975, 0.2168], ["O", 0.2432, 0.8919, 0.1563], ["O", 0.316, 0.302, 0.8166], ["O", 0.7944, 0.7935, 0.3397], ["O", 0.3698, 0.0695, 0.912], ["O", 0.7489, 0.451, 0.7656], ["O", 0.0451, 0.7788, 0.2839], ["Sn", 0.9323, 0.5921, 0.9655], ["Al", 0.7142, 0.4588, 0.6047], ["O", 0.9065, 0.588, 0.6325], ["O", 0.6814, 0.6311, 0.2423], ["O", 0.3465, 0.7171, 0.5648], ["O", 0.0378, 0.9596, 0.0807], ["O", 0.9342, 0.9593, 0.3703], ["O", 0.432, 0.8522, 0.0053], ["Sn", 0.4473, 0.3673, 0.6948], ["O", 0.7433, 0.5009, 0.4558], ["O", 0.0651, 0.122, 0.2505], ["O", 0.4906, 0.9384, 0.1853], ["Sn", 0.8972, 0.7405, 0.6955], ["Al", 0.7988, 0.9522, 0.3046], ["O", 0.3564, 0.8859, 0.7597], ["O", 0.9979, 0.8142, 0.7997], ["Al", 0.6404, 0.5143, 0.3342], ["O", 0.61, 0.3501, 0.6031], ["O", 0.0179, 0.1458, 0.4896], ["O", 0.876, 0.3691, 0.6078], ["O", 0.2323, 0.812, 0.9244], ["O", 0.8117, 0.9024, 0.1561], ["Al", 0.8723, 0.4646, 0.3654], ["Al", 0.4994, 0.6451, 0.5655], ["O", 0.0019, 0.4883, 0.1008], ["Sn", 0.8599, 0.0455, 0.0676], ["Al", 0.0082, 0.1169, 0.8654], ["Al", 0.0976, 0.1987, 0.1126], ["Al", 0.7867, 0.0014, 0.7697], ["O", 0.9792, 0.1699, 0.0173], ["O", 0.1307, 0.3134, 0.2081], ["O", 0.3508, 0.4116, 0.314], ["Sn", 0.6392, 0.5767, 0.8234], ["Al", 0.3837, 0.8242, 0.1756], ["O", 0.0775, 0.6773, 0.9979], ["O", 0.6272, 0.5887, 0.6448], ["Sn", 0.2191, 0.9712, 0.0008], ["O", 0.3609, 0.6373, 0.9227], ["O", 0.5081, 0.1989, 0.7278], ["O", 0.5362, 0.1304, 0.506], ["O", 0.5076, 0.446, 0.8354], ["O", 0.7664, 0.4144, 0.2675], ["Al", 0.4684, 0.3328, 0.2271], ["Sn", 0.7764, 0.249, 0.3231], ["O", 0.7614, 0.1927, 0.4907], ["O", 0.8076, 0.6554, 0.858], ["O", 0.2006, 0.2649, 0.4339], ["Sn", 0.5589, 0.9532, 0.4935], ["O", 0.5596, 0.9807, 0.6687], ["O", 0.1583, 0.2925, 0.9837], ["Sn", 0.1427, 0.3687, 0.8132], ["Sn", 0.4083, 0.0573, 0.7396], ["O", 0.2348, 0.1203, 0.0838], ["O", 0.9504, 0.5931, 0.3456], ["O", 0.7699, 0.8618, 0.688], ["O", 0.8223, 0.1077, 0.2336], ["O", 0.163, 0.9544, 0.3975], ["O", 0.573, 0.7924, 0.5663]]}, "run_times": ["r²SCAN and HSE06 on the channel's crystal in our DFT code (4 atoms): 11 s on 16 vCPUs (Intel Xeon).", "melt, quench and vibrations of the glass with PET-MAD, 6 runs (121 atoms): 2,527 to 3,013 s each on 4 vCPUs (AMD EPYC).", "r²SCAN relaxation of the glass in our DFT code, 6 runs (121 atoms): 102 to 208 s each on 16 vCPUs (AMD EPYC, Intel Xeon).", "levels of the glass in our DFT code, once with HSE06 and twice with dielectric-dependent PBE0, 6 runs (121 atoms): 276 to 430 s each on 16 vCPUs (AMD EPYC, Intel Xeon).", "melt and quench of the insulator on the channel with PET-MAD, 10 runs (298 atoms): 1,050 to 1,545 s each on 16 vCPUs (AMD EPYC).", "r²SCAN relaxation of the stack in our DFT code, 10 runs (388 atoms): 325 to 689 s each on 16 vCPUs (AMD EPYC, Intel Xeon)."]}